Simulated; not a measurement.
{"material": "amorphous Ba₂Sc₂O₅ on SiGe₃", "family": "amorphous insulators on silicon, germanium and other cubic channels", "design": {"channel": "SiGe3", "host": "Sc", "guest": "Ba", "share": 0.5, "nitrogen": 0}, "what": "one periodic stack of amorphous Ba₂Sc₂O₅ and SiGe₃(001), with two interfaces", "formula": "Ba26Sc26Ge64O81Si24", "method": "A stack is periodic, with two abrupt interfaces on SiGe₃(001), and has no native oxide, interlayer, hydrogen or fixed charge. The insulator has just enough extra anions to take the electrons of the faces' cut bonds. The channel is an unstrained, ordered cell of eight atoms, and not a random alloy. The insulator was melted and quenched between the faces by the learned potential PET-MAD, with every mass set to 25 u, under restraints that keep the channel whole, its back bonds free of anions, the anions apart and the film unpolarised. Then r²SCAN relaxed it for up to about eight steps at one k-point, with the channel's inner planes held, and lined up the two sides by the potentials at their atoms. The insulator's edges are medians over 6 cells of the glass alone, which PET-MAD quenched and r²SCAN relaxed. They are from PBE0 with 1/ε∞ of exact exchange, in one snapshot of PET-MAD's zero-point and 300 K vibrations. The channel's edges are HSE06's at r²SCAN's lattice, with the valence edge raised as spin–orbit coupling raises r²SCAN's. The code is our DFT code, but for the channel's lattice and spin–orbit shift and the glass's ε∞, which are VASP's.", "check_against_measurements": {"summary": "This method failed its check, against internal photoemission from one group on 12 channels and photoemission from seven groups on silicon. Between channels, a change in the insulator's conduction edge over the channel's valence edge was 0.68 eV off (root mean square), where 0.5 was allowed and predicting no change gives 0.70. A change of insulator was 0.69 eV off for electrons, against 0.64, and 0.87 for holes, against 0.92. Without silica, both were about twice as far off as predicting no change. Against internal photoemission, the conduction edges of insulators other than silica lay 0.5 eV too low on silicon, on average, and 0.5 eV too high on germanium. Barriers for holes were 0.7 eV too high on average, and Al₂O₃'s and HfO₂'s on silicon 0.9 to 2.3 eV too high. Nine of the alloy channels weren't compared, SiGe among them. The channel's gap, which the barrier for electrons subtracts, is unchecked, as are the density, the permittivity and the bonds.", "properties": {}}, "caveats": ["The potential feels no long-range field, and it sets where the ions near the interface end up, and so the interface's dipole. Melting eight pairs again in r²SCAN moved their mean barriers by up to 0.7 eV, and the standard errors leave that out.", "A stack has a gap if r²SCAN gives it over 0.3 eV at its one k-point. The others are averaged in, and the mean is unsound if they are the majority.", "By our own rule, a cell is partly crystallised if its cations' strongest Bragg peak is over half a perfect crystal's. Glassy ones have 0.15 to 0.4 of it, and some lie between.", "The hybrid's gaps of these glasses can miss those of real films by about 2 eV either way. Silica's is 9.9 eV against a measured 8.9 (Afanas'ev and Stesmans, 2000)."], "this_stack": {"electron_barrier_ev": 2.408, "hole_barrier_ev": 1.515, "r2scan_gap_at_one_k_point_ev": 1.138}, "mean_of_all_stacks": {"electron_barrier_ev": 2.012, "hole_barrier_ev": 1.912, "percent_with_a_gap": 70.0}, "partly_crystallised": false, "strongest_bragg_peak_of_the_cations": 0.194, "mean_atom_of_the_channel_faces": {"bonds_to_insulator_anions": 2.0, "bonds_to_insulator_cations": 0.0, "bonds_along_the_face": 0.0, "share_with_under_four_bonds": 0.0}, "largest_force_left_ev_angstrom": 0.169, "quench_ps": 13.8, "structure_from_learned_potential": {"lattice_angstrom": [[11.229, 0.0, 0.0], [0.0, 11.229, 0.0], [0.0, 0.0, 36.783]], "sites_fractional": [["Ge", 0.025, 0.0122, 0.3794], ["Ge", 0.2384, 0.239, 0.3799], ["Ge", 0.9846, 0.4829, 0.3829], ["Ge", 0.2721, 0.7824, 0.3808], ["Ge", 0.4892, 0.9892, 0.3788], ["Ge", 0.7923, 0.2534, 0.3888], ["Ge", 0.5369, 0.527, 0.3848], ["Ge", 0.7472, 0.733, 0.3822], ["Ge", 0.3751, 0.1252, 0.3414], ["Ge", 0.3812, 0.6252, 0.3462], ["Ge", 0.881, 0.1236, 0.3431], ["Ge", 0.8729, 0.6153, 0.3422], ["Si", 0.1277, 0.3802, 0.3437], ["Si", 0.1344, 0.8793, 0.3405], ["Si", 0.6424, 0.3747, 0.3488], ["Si", 0.6353, 0.8773, 0.3447], ["Si", 0.2515, 0.003, 0.3038], ["Si", 0.2527, 0.503, 0.3073], ["Si", 0.7514, 0.0007, 0.3064], ["Si", 0.7481, 0.4942, 0.3057], ["Ge", 0.0044, 0.2547, 0.3056], ["Ge", 0.0016, 0.75, 0.3064], ["Ge", 0.5082, 0.2575, 0.3081], ["Ge", 0.5052, 0.7535, 0.3069], ["Ge", 0.1264, 0.1236, 0.2671], ["Ge", 0.3736, 0.3764, 0.2671], ["Ge", 0.1264, 0.6236, 0.2671], ["Ge", 0.3736, 0.8764, 0.2671], ["Ge", 0.6264, 0.1236, 0.2671], ["Ge", 0.8736, 0.3764, 0.2671], ["Ge", 0.6264, 0.6236, 0.2671], ["Ge", 0.8736, 0.8764, 0.2671], ["Ge", 0.0014, 0.9986, 0.2281], ["Ge", 0.2486, 0.2514, 0.2281], ["Ge", 0.0014, 0.4986, 0.2281], ["Ge", 0.2486, 0.7514, 0.2281], ["Ge", 0.5014, 0.9986, 0.2281], ["Ge", 0.7486, 0.2514, 0.2281], ["Ge", 0.5014, 0.4986, 0.2281], ["Ge", 0.7486, 0.7514, 0.2281], ["Ge", 0.3736, 0.1236, 0.19], ["Ge", 0.3736, 0.6236, 0.19], ["Ge", 0.8736, 0.1236, 0.19], ["Ge", 0.8736, 0.6236, 0.19], ["Si", 0.1264, 0.3764, 0.1899], ["Si", 0.1264, 0.8764, 0.1899], ["Si", 0.6264, 0.3764, 0.1899], ["Si", 0.6264, 0.8764, 0.1899], ["Si", 0.2486, 0.9986, 0.1526], ["Si", 0.2486, 0.4986, 0.1526], ["Si", 0.7486, 0.9986, 0.1526], ["Si", 0.7486, 0.4986, 0.1526], ["Ge", 0.0014, 0.2514, 0.1526], ["Ge", 0.0014, 0.7514, 0.1526], ["Ge", 0.5014, 0.2514, 0.1526], ["Ge", 0.5014, 0.7514, 0.1526], ["Ge", 0.1264, 0.1236, 0.1145], ["Ge", 0.3736, 0.3764, 0.1145], ["Ge", 0.1264, 0.6236, 0.1145], ["Ge", 0.3736, 0.8764, 0.1145], ["Ge", 0.6264, 0.1236, 0.1145], ["Ge", 0.8736, 0.3764, 0.1145], ["Ge", 0.6264, 0.6236, 0.1145], ["Ge", 0.8736, 0.8764, 0.1145], ["Ge", 0.0013, 0.9997, 0.0725], ["Ge", 0.2478, 0.2527, 0.0755], ["Ge", 0.0015, 0.4989, 0.0771], ["Ge", 0.2519, 0.7492, 0.0734], ["Ge", 0.4993, 0.0002, 0.0784], ["Ge", 0.749, 0.253, 0.0736], ["Ge", 0.5011, 0.5005, 0.0715], ["Ge", 0.7469, 0.7535, 0.0754], ["Ge", 0.3715, 0.1176, 0.0408], ["Ge", 0.3714, 0.6235, 0.0308], ["Ge", 0.868, 0.1233, 0.0331], ["Ge", 0.8762, 0.6238, 0.0401], ["Si", 0.1296, 0.3848, 0.0388], ["Si", 0.1329, 0.8774, 0.0345], ["Si", 0.6318, 0.378, 0.0328], ["Si", 0.6191, 0.8826, 0.0404], ["Si", 0.2731, 0.9893, 0.9989], ["Si", 0.2231, 0.5124, 0.9956], ["Si", 0.714, 0.012, 0.9999], ["Si", 0.7796, 0.4932, 0.9992], ["Ge", 0.9924, 0.2791, 0.9998], ["Ge", 0.0178, 0.728, 0.0009], ["Ge", 0.5101, 0.2216, 0.0019], ["Ge", 0.4865, 0.7834, 0.9976], ["O", 0.5708, 0.7655, 0.9581], ["O", 0.0471, 0.2667, 0.9528], ["O", 0.853, 0.7076, 0.7085], ["O", 0.2613, 0.9684, 0.7333], ["O", 0.5832, 0.4564, 0.6859], ["O", 0.5276, 0.0604, 0.4186], ["O", 0.0662, 0.9139, 0.8831], ["Ba", 0.1309, 0.1761, 0.4644], ["Ba", 0.3091, 0.1984, 0.7203], ["O", 0.1781, 0.3513, 0.5873], ["Ba", 0.4463, 0.2401, 0.8387], ["O", 0.5973, 0.4383, 0.8555], ["Ba", 0.4396, 0.9354, 0.4711], ["O", 0.6771, 0.0098, 0.7494], ["O", 0.8207, 0.9309, 0.615], ["O", 0.1231, 0.5442, 0.646], ["Ba", 0.9561, 0.3666, 0.6177], ["Sc", 0.014, 0.7562, 0.4319], ["O", 0.7993, 0.3565, 0.9062], ["Sc", 0.1634, 0.4418, 0.692], ["Sc", 0.9442, 0.5994, 0.6761], ["Ba", 0.709, 0.1314, 0.6091], ["Sc", 0.2504, 0.2519, 0.9456], ["Sc", 0.9942, 0.9579, 0.6129], ["O", 0.4899, 0.7206, 0.4824], ["Sc", 0.9883, 0.1486, 0.6921], ["O", 0.7265, 0.6063, 0.502], ["Sc", 0.9872, 0.536, 0.8352], ["O", 0.3868, 0.8794, 0.3978], ["O", 0.0755, 0.5952, 0.7177], ["O", 0.7702, 0.1693, 0.429], ["O", 0.8188, 0.1752, 0.6727], ["O", 0.6112, 0.1983, 0.8871], ["O", 0.2822, 0.2938, 0.4222], ["Ba", 0.8067, 0.9178, 0.6873], ["Sc", 0.5615, 0.4845, 0.6258], ["Ba", 0.2593, 0.7739, 0.6957], ["Sc", 0.7338, 0.328, 0.8548], ["Ba", 0.2769, 0.5826, 0.7848], ["O", 0.0319, 0.0709, 0.5728], ["O", 0.5209, 0.0082, 0.8494], ["O", 0.2634, 0.0466, 0.5019], ["Sc", 0.2914, 0.4632, 0.6173], ["O", 0.4858, 0.4703, 0.4253], ["O", 0.0735, 0.8172, 0.5907], ["Ba", 0.3427, 0.2343, 0.5457], ["Ba", 0.1063, 0.8988, 0.5245], ["O", 0.41, 0.6516, 0.7261], ["Ba", 0.6687, 0.3934, 0.5455], ["O", 0.0241, 0.5041, 0.892], ["O", 0.1269, 0.6168, 0.9832], ["O", 0.77, 0.9332, 0.9679], ["O", 0.4109, 0.5789, 0.6453], ["Ba", 0.9467, 0.3699, 0.7615], ["Sc", 0.6567, 0.7174, 0.467], ["Ba", 0.466, 0.0358, 0.917], ["O", 0.2806, 0.4494, 0.5095], ["O", 0.4459, 0.4058, 0.5904], ["O", 0.2549, 0.7294, 0.8473], ["O", 0.373, 0.8962, 0.9818], ["Sc", 0.941, 0.4097, 0.9267], ["O", 0.9761, 0.9515, 0.422], ["O", 0.1975, 0.7543, 0.4218], ["O", 0.8645, 0.4488, 0.6872], ["Sc", 0.9798, 0.7061, 0.753], ["O", 0.6967, 0.8967, 0.4726], ["Ba", 0.0755, 0.1344, 0.8566], ["O", 0.0217, 0.9953, 0.666], ["O", 0.4337, 0.245, 0.9601], ["O", 0.7776, 0.9133, 0.8305], ["Sc", 0.1287, 0.8251, 0.8297], ["O", 0.9801, 0.724, 0.8461], ["Ba", 0.5338, 0.2623, 0.4485], ["O", 0.6899, 0.3494, 0.628], ["Sc", 0.1443, 0.4484, 0.5446], ["Sc", 0.1042, 0.9723, 0.7594], ["Ba", 0.7109, 0.6468, 0.8375], ["O", 0.0431, 0.3158, 0.5159], ["O", 0.0368, 0.1334, 0.7437], ["O", 0.6444, 0.7627, 0.781], ["O", 0.8543, 0.0441, 0.8861], ["O", 0.7728, 0.7668, 0.8983], ["O", 0.6303, 0.646, 0.404], ["Sc", 0.0756, 0.643, 0.5986], ["Sc", 0.73, 0.3387, 0.6833], ["O", 0.8266, 0.7515, 0.4231], ["Sc", 0.4154, 0.5041, 0.6952], ["O", 0.9113, 0.6368, 0.6251], ["O", 0.2607, 0.4346, 0.961], ["O", 0.0161, 0.7365, 0.4818], ["O", 0.8915, 0.3708, 0.4048], ["Ba", 0.9794, 0.0125, 0.944], ["O", 0.2197, 0.0756, 0.9677], ["O", 0.7422, 0.5666, 0.9633], ["O", 0.9247, 0.0627, 0.495], ["O", 0.5365, 0.2532, 0.5145], ["O", 0.1351, 0.776, 0.7745], ["O", 0.285, 0.4264, 0.7328], ["O", 0.9504, 0.7681, 0.9593], ["O", 0.8604, 0.413, 0.8297], ["O", 0.8257, 0.2461, 0.5651], ["Ba", 0.7925, 0.7185, 0.573], ["O", 0.0335, 0.5646, 0.421], ["O", 0.2738, 0.2062, 0.8968], ["O", 0.8838, 0.6027, 0.7843], ["O", 0.4725, 0.1708, 0.772], ["O", 0.7165, 0.3121, 0.7389], ["O", 0.1525, 0.9987, 0.8109], ["O", 0.3097, 0.3771, 0.6656], ["Ba", 0.2815, 0.5346, 0.4468], ["Sc", 0.7651, 0.8899, 0.778], ["Sc", 0.8902, 0.8691, 0.8702], ["Ba", 0.5831, 0.4011, 0.9247], ["Ba", 0.9253, 0.5243, 0.487], ["Sc", 0.6925, 0.0616, 0.856], ["O", 0.996, 0.5511, 0.5568], ["O", 0.1073, 0.4591, 0.8075], ["Ba", 0.4313, 0.6047, 0.5433], ["Sc", 0.9539, 0.177, 0.5374], ["O", 0.6165, 0.1091, 0.9846], ["Sc", 0.7537, 0.754, 0.9491], ["Sc", 0.8212, 0.0065, 0.4554], ["O", 0.2336, 0.5871, 0.5766], ["O", 0.6232, 0.5892, 0.5873], ["O", 0.0752, 0.2944, 0.683], ["O", 0.9293, 0.8852, 0.7548], ["Ba", 0.683, 0.5857, 0.7377], ["Ba", 0.4482, 0.9276, 0.7852], ["O", 0.8872, 0.4004, 0.9855], ["Ba", 0.1447, 0.6884, 0.907], ["O", 0.1283, 0.1259, 0.3943], ["O", 0.7078, 0.1887, 0.8176], ["Sc", 0.6475, 0.1769, 0.7656]]}, "structure_after_r2scan": {"lattice_angstrom": [[11.229, 0.0, 0.0], [0.0, 11.229, 0.0], [0.0, 0.0, 36.783]], "sites_fractional": [["Ge", 0.0214, 0.0133, 0.3792], ["Ge", 0.2312, 0.2344, 0.3805], ["Ge", 0.9808, 0.4795, 0.3816], ["Ge", 0.2676, 0.7799, 0.3783], ["Ge", 0.4856, 0.9884, 0.3785], ["Ge", 0.7849, 0.2536, 0.3863], ["Ge", 0.5279, 0.5255, 0.3838], ["Ge", 0.7416, 0.7288, 0.3821], ["Ge", 0.3708, 0.1239, 0.3416], ["Ge", 0.3765, 0.623, 0.3449], ["Ge", 0.879, 0.1232, 0.3421], ["Ge", 0.8693, 0.6141, 0.3417], ["Si", 0.1256, 0.3765, 0.3435], ["Si", 0.1311, 0.8816, 0.3399], ["Si", 0.6375, 0.3754, 0.3482], ["Si", 0.6346, 0.8781, 0.3453], ["Si", 0.2504, 0.0027, 0.3031], ["Si", 0.25, 0.4998, 0.3064], ["Si", 0.7503, 0.9993, 0.3058], ["Si", 0.7462, 0.4931, 0.3049], ["Ge", 0.0033, 0.2533, 0.3049], ["Ge", 0.0001, 0.7495, 0.3061], ["Ge", 0.505, 0.2558, 0.3075], ["Ge", 0.5046, 0.7532, 0.3068], ["Ge", 0.1264, 0.1236, 0.2671], ["Ge", 0.3736, 0.3764, 0.2671], ["Ge", 0.1264, 0.6236, 0.2671], ["Ge", 0.3736, 0.8764, 0.2671], ["Ge", 0.6264, 0.1236, 0.2671], ["Ge", 0.8736, 0.3764, 0.2671], ["Ge", 0.6264, 0.6236, 0.2671], ["Ge", 0.8736, 0.8764, 0.2671], ["Ge", 0.0014, 0.9986, 0.2281], ["Ge", 0.2486, 0.2514, 0.2281], ["Ge", 0.0014, 0.4986, 0.2281], ["Ge", 0.2486, 0.7514, 0.2281], ["Ge", 0.5014, 0.9986, 0.2281], ["Ge", 0.7486, 0.2514, 0.2281], ["Ge", 0.5014, 0.4986, 0.2281], ["Ge", 0.7486, 0.7514, 0.2281], ["Ge", 0.3736, 0.1236, 0.19], ["Ge", 0.3736, 0.6236, 0.19], ["Ge", 0.8736, 0.1236, 0.19], ["Ge", 0.8736, 0.6236, 0.19], ["Si", 0.1264, 0.3764, 0.1899], ["Si", 0.1264, 0.8764, 0.1899], ["Si", 0.6264, 0.3764, 0.1899], ["Si", 0.6264, 0.8764, 0.1899], ["Si", 0.2486, 0.9986, 0.1526], ["Si", 0.2486, 0.4986, 0.1526], ["Si", 0.7486, 0.9986, 0.1526], ["Si", 0.7486, 0.4986, 0.1526], ["Ge", 0.0014, 0.2514, 0.1526], ["Ge", 0.0014, 0.7514, 0.1526], ["Ge", 0.5014, 0.2514, 0.1526], ["Ge", 0.5014, 0.7514, 0.1526], ["Ge", 0.1264, 0.1236, 0.1145], ["Ge", 0.3736, 0.3764, 0.1145], ["Ge", 0.1264, 0.6236, 0.1145], ["Ge", 0.3736, 0.8764, 0.1145], ["Ge", 0.6264, 0.1236, 0.1145], ["Ge", 0.8736, 0.3764, 0.1145], ["Ge", 0.6264, 0.6236, 0.1145], ["Ge", 0.8736, 0.8764, 0.1145], ["Ge", 0.0001, 0.9993, 0.0729], ["Ge", 0.2469, 0.2529, 0.0757], ["Ge", 0.0002, 0.4991, 0.0773], ["Ge", 0.251, 0.7481, 0.0736], ["Ge", 0.4987, 0.0005, 0.0786], ["Ge", 0.7485, 0.2516, 0.0737], ["Ge", 0.4999, 0.5003, 0.072], ["Ge", 0.7466, 0.7532, 0.0758], ["Ge", 0.3677, 0.1155, 0.0409], ["Ge", 0.3688, 0.621, 0.0306], ["Ge", 0.8656, 0.1203, 0.0328], ["Ge", 0.8716, 0.6208, 0.0398], ["Si", 0.1259, 0.3825, 0.0385], ["Si", 0.1285, 0.8743, 0.0349], ["Si", 0.6275, 0.3751, 0.0331], ["Si", 0.6182, 0.8812, 0.0407], ["Si", 0.2685, 0.986, 0.9995], ["Si", 0.2177, 0.5098, 0.9954], ["Si", 0.7111, 0.0099, 0.9996], ["Si", 0.7732, 0.4898, 0.9992], ["Ge", 0.9862, 0.2767, 0.0001], ["Ge", 0.0129, 0.725, 0.0007], ["Ge", 0.5062, 0.2181, 0.0018], ["Ge", 0.4834, 0.7832, 0.9986], ["O", 0.5632, 0.7616, 0.9586], ["O", 0.0368, 0.2569, 0.9536], ["O", 0.8127, 0.6637, 0.7112], ["O", 0.2274, 0.9363, 0.7311], ["O", 0.5465, 0.437, 0.6845], ["O", 0.5113, 0.0591, 0.4191], ["O", 0.0475, 0.8935, 0.8816], ["Ba", 0.1158, 0.2102, 0.4676], ["Ba", 0.2555, 0.1699, 0.7221], ["O", 0.1492, 0.3356, 0.5844], ["Ba", 0.4273, 0.2232, 0.838], ["O", 0.5848, 0.4282, 0.8551], ["Ba", 0.4052, 0.9294, 0.4676], ["O", 0.6408, 0.9935, 0.7495], ["O", 0.7851, 0.9198, 0.6076], ["O", 0.076, 0.5146, 0.6432], ["Ba", 0.9425, 0.3117, 0.6174], ["Sc", 0.0084, 0.7517, 0.4296], ["O", 0.7713, 0.3512, 0.9086], ["Sc", 0.1228, 0.414, 0.6906], ["Sc", 0.9138, 0.5767, 0.6743], ["Ba", 0.6614, 0.1106, 0.6091], ["Sc", 0.2425, 0.2455, 0.9456], ["Sc", 0.9599, 0.9444, 0.6081], ["O", 0.4593, 0.7125, 0.481], ["Sc", 0.9432, 0.1188, 0.6926], ["O", 0.7053, 0.615, 0.5019], ["Sc", 0.962, 0.506, 0.8351], ["O", 0.3854, 0.8727, 0.3946], ["O", 0.0396, 0.5684, 0.7164], ["O", 0.7551, 0.1662, 0.4249], ["O", 0.7822, 0.1578, 0.669], ["O", 0.6013, 0.1816, 0.8855], ["O", 0.2769, 0.2964, 0.4214], ["Ba", 0.7873, 0.8606, 0.6779], ["Sc", 0.5218, 0.4743, 0.6264], ["Ba", 0.2289, 0.7387, 0.6971], ["Sc", 0.7129, 0.3073, 0.8565], ["Ba", 0.249, 0.5565, 0.7848], ["O", 0.9982, 0.0694, 0.5712], ["O", 0.5029, 0.9915, 0.8486], ["O", 0.2449, 0.0594, 0.4994], ["Sc", 0.2498, 0.4527, 0.6169], ["O", 0.4761, 0.4716, 0.4244], ["O", 0.0428, 0.8118, 0.5826], ["Ba", 0.3262, 0.2345, 0.5463], ["Ba", 0.0808, 0.9075, 0.5207], ["O", 0.3859, 0.6185, 0.7284], ["Ba", 0.6599, 0.3954, 0.5491], ["O", 0.0011, 0.4881, 0.8919], ["O", 0.1228, 0.6154, 0.9835], ["O", 0.7642, 0.9321, 0.967], ["O", 0.364, 0.5663, 0.6481], ["Ba", 0.9134, 0.3401, 0.7626], ["Sc", 0.6277, 0.7151, 0.466], ["Ba", 0.4616, 0.0305, 0.9171], ["O", 0.2247, 0.426, 0.5059], ["O", 0.4052, 0.4087, 0.5897], ["O", 0.2314, 0.7043, 0.8458], ["O", 0.37, 0.8941, 0.9831], ["Sc", 0.9211, 0.392, 0.9262], ["O", 0.9593, 0.9432, 0.4181], ["O", 0.1922, 0.7545, 0.4192], ["O", 0.8365, 0.4217, 0.6751], ["Sc", 0.9429, 0.6719, 0.753], ["O", 0.6711, 0.8921, 0.4671], ["Ba", 0.0379, 0.128, 0.8474], ["O", 0.9826, 0.9783, 0.6621], ["O", 0.428, 0.2413, 0.9606], ["O", 0.7588, 0.8971, 0.8267], ["Sc", 0.1044, 0.8006, 0.8284], ["O", 0.9554, 0.7035, 0.8453], ["Ba", 0.519, 0.2638, 0.4488], ["O", 0.6402, 0.3327, 0.6248], ["Sc", 0.1009, 0.4396, 0.5449], ["Sc", 0.0702, 0.9376, 0.7574], ["Ba", 0.6877, 0.644, 0.8379], ["O", 0.9831, 0.3182, 0.5175], ["O", 0.005, 0.1027, 0.7438], ["O", 0.6159, 0.7469, 0.7806], ["O", 0.8433, 0.0372, 0.88], ["O", 0.7596, 0.7642, 0.899], ["O", 0.6184, 0.6472, 0.4022], ["Sc", 0.0399, 0.6404, 0.5984], ["Sc", 0.6958, 0.3215, 0.6789], ["O", 0.8206, 0.7419, 0.4229], ["Sc", 0.3772, 0.4751, 0.6954], ["O", 0.8966, 0.6898, 0.6333], ["O", 0.2548, 0.4321, 0.9607], ["O", 0.0158, 0.7312, 0.4792], ["O", 0.8873, 0.367, 0.4029], ["Ba", 0.9735, 0.004, 0.9392], ["O", 0.2143, 0.0689, 0.9676], ["O", 0.7321, 0.5632, 0.9639], ["O", 0.8998, 0.0534, 0.491], ["O", 0.5125, 0.2849, 0.5137], ["O", 0.1003, 0.7467, 0.7738], ["O", 0.2426, 0.4022, 0.7314], ["O", 0.9433, 0.7634, 0.9596], ["O", 0.8615, 0.3571, 0.8327], ["O", 0.7793, 0.2156, 0.5647], ["Ba", 0.763, 0.7131, 0.5727], ["O", 0.0297, 0.5608, 0.4195], ["O", 0.2699, 0.2008, 0.8975], ["O", 0.8546, 0.5665, 0.7874], ["O", 0.4386, 0.1543, 0.7709], ["O", 0.6891, 0.2968, 0.7358], ["O", 0.1165, 0.9731, 0.8085], ["O", 0.2684, 0.3559, 0.6635], ["Ba", 0.2733, 0.5414, 0.4486], ["Sc", 0.7369, 0.8723, 0.7739], ["Sc", 0.8736, 0.8567, 0.8672], ["Ba", 0.5611, 0.4053, 0.924], ["Ba", 0.902, 0.532, 0.4855], ["Sc", 0.6734, 0.0455, 0.8516], ["O", 0.9509, 0.5464, 0.5606], ["O", 0.0829, 0.431, 0.8075], ["Ba", 0.4015, 0.5926, 0.5451], ["Sc", 0.9093, 0.1646, 0.535], ["O", 0.6126, 0.1065, 0.9848], ["Sc", 0.7465, 0.7507, 0.9496], ["Sc", 0.8009, 0.9988, 0.4509], ["O", 0.1945, 0.5758, 0.5758], ["O", 0.5879, 0.5873, 0.5901], ["O", 0.041, 0.2597, 0.6846], ["O", 0.8984, 0.8543, 0.7495], ["Ba", 0.6358, 0.5574, 0.74], ["Ba", 0.4275, 0.9097, 0.7833], ["O", 0.8804, 0.397, 0.9854], ["Ba", 0.1213, 0.672, 0.9057], ["O", 0.1206, 0.1256, 0.397], ["O", 0.6738, 0.1777, 0.8146], ["Sc", 0.6135, 0.1629, 0.7628]]}, "definitions": "The barrier for holes is the channel's valence edge less the insulator's, and that for electrons is the insulator's conduction edge less the channel's. By our own rule, the glass's valence edge passes over one filled level for every 20 anions, which in oxides usually puts it 0.2 to 0.7 eV under the highest, and with nitrogen can put it further. Its conduction edge passes over up to as many empty levels that are spread over fewer than ten atoms.", "run_times": ["r²SCAN and HSE06 on the channel's crystal in our DFT code (8 atoms): 227 s on 16 vCPUs (AMD EPYC).", "melt, quench and vibrations of the glass with PET-MAD, 6 runs (99 atoms): 822 to 1,920 s each on 4 vCPUs (AMD EPYC, Intel Xeon).", "r²SCAN relaxation of the glass in our DFT code, 6 runs (99 atoms): 348 to 1,163 s each on 16 vCPUs (Intel Xeon).", "levels of the glass in our DFT code, once with HSE06 and twice with dielectric-dependent PBE0, 6 runs (99 atoms): 363 to 711 s each on 16 vCPUs (AMD EPYC, Intel Xeon).", "melt and quench of the insulator on the channel with PET-MAD, 10 runs (221 atoms): 769 to 3,725 s each on 16 vCPUs (AMD EPYC).", "r²SCAN relaxation of the stack in our DFT code, 10 runs (221 atoms): 287 to 853 s each on 16 vCPUs (AMD EPYC, Intel Xeon)."]}